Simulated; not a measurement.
{"formula": "Y2Cu2O2TeSe", "space_group": "P4mm", "property": "electronic permittivity and Born charges", "method": {"name": "HSE06 perturbation theory, with the ions held, on the structure from r²SCAN", "program": "dft", "known_error": "In our tests of HSE06 on 19 crystals without moments, the electronic permittivity was typically 2% from the measured one, and at worst 35% too low."}, "notes": ["The indices and the reflectance, at normal incidence, hold well below the gap and above the vibrations, and the polarisability is by Clausius and Mossotti's relation. A single permittivity is a mean over directions, and the single index and the reflectance follow from the mean electronic permittivity. The principal indices are listed lowest first, and the birefringence is their spread.", "Tensors have x along a and y in the plane of a and b, and a Born tensor is that of the atom at its site's listed position, with a row for each direction of the field. An element's sites are numbered in the structure's order.", "The structure's stability wasn't tested in HSE06.", "The values leave out spin–orbit coupling.", "The remaining notes are on the crystal's structure and ground state.", "r²SCAN puts Cu's and Ag's filled d levels too high, so such a compound's gap is typically 0.6 to 1.1 eV too narrow, and can close.", "With spin–orbit coupling a gap in r²SCAN is usually too narrow, so it needn't be nearer the real one than the gap without."], "values": {"electronic_permittivity": 6.94, "refractive_index": 2.63, "principal_refractive_indices": [2.504, 2.696, 2.696], "birefringence": 0.192, "reflectance_below_the_gap": 0.202, "electronic_polarisability_Å3_per_formula_unit": 22.2, "electronic_permittivity_tensor": [[7.27, 0, 0], [0, 7.27, 0], [0, 0, 6.27]], "born_charges_e": [{"site": "Y1", "mean": 4.52, "tensor": [[4.45, 0, 0], [0, 4.45, 0], [0, 0, 4.66]]}, {"site": "Y2", "mean": 4.37, "tensor": [[4.32, 0, 0], [0, 4.32, 0], [0, 0, 4.48]]}, {"site": "Cu", "mean": 0.82, "tensor": [[0.83, 0, 0], [0, 0.96, 0], [0, 0, 0.66]]}, {"site": "O", "mean": -3.12, "tensor": [[-2.92, 0, 0], [0, -2.97, 0], [0, 0, -3.48]]}, {"site": "Te", "mean": -2.04, "tensor": [[-2.21, 0, 0], [0, -2.21, 0], [0, 0, -1.71]]}, {"site": "Se", "mean": -2.24, "tensor": [[-2.46, 0, 0], [0, -2.46, 0], [0, 0, -1.78]]}]}, "structure": {"cell": {"a": 3.929, "c": 9.057}, "sites": [["Y", "1a", 0, 0, 0], ["Y", "1b", 0.5, 0.5, 0.241], ["Cu", "2c", 0.5, 0, 0.6492], ["O", "2c", 0.5, 0, 0.1207], ["Te", "1a", 0, 0, 0.4505], ["Se", "1b", 0.5, 0.5, 0.8176]], "relaxed_in": "r²SCAN", "starting_structure": "a calculated one from the Open Quantum Materials Database"}, "ground_state": {"method": "r²SCAN", "program": "dft", "energy_above_hull_meV_per_atom": 67, "magnetic_order": "none"}, "run_times": {"this_property": ["HSE06 single point (8 atoms, 32 k-points): 12 s on 16 vCPUs (Intel Xeon).", "HSE06 DFPT permittivity and Born charges with their ground state (8 atoms, 32 k-points, 400-point k-mesh for the field's response in a reduced basis, 864-point k-mesh for the sum of the electric susceptibility, 18-point k-mesh for the exact exchange in that response): 6.0 min on 32 vCPUs (Intel Xeon).", "Together these used 3.3 vCPU-hours."]}}